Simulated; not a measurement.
{"formula": "La4BiSbTe2", "space_group": "P2/m", "property": "orbital make-up of the electronic states", "method": {"name": "r²SCAN+rVV10, with Löwdin's projections of the states", "program": "our DFT code", "known_error": "In our tests on 61 crystals, our DFT code and VASP agreed within 0.05 eV on a centre and 1 point on a share nine times in ten, but another choice of orbitals often changes a share by 10 to 60% of itself, and typically moves a centre by 0.1 eV, or by 0.3 for an early metal's d and 0.7 for a metal's p."}, "notes": ["Our DFT code projects the states on free atoms' orbitals, made orthogonal by Löwdin's method, and our own script averages over energy, so counts and shares are approximate.", "A shell's centre is the mean energy of the middle 80% of its filled states, over all its element's atoms, and its marks are the means around their 10% and 90% points. Its count includes its share of the bonds, so a formally empty shell has one too.", "Energies are from the Fermi level, and states are counted down to −12 eV, or −17 for La 5d, Bi 6s, Bi 6p, Sb 5s, Sb 5p, Te 5s and Te 5p. A shell may have gaps between its marks, so its centre is a mean and needn't be a level. Weight in a distant band can pull a mark far out, and the centre too.", "Densities of states are of both spins, and are converged to about 5%, except beside narrow peaks and in dips. Those at the Fermi level are averaged over about 0.1 eV, so beside a steep edge they take in its tail.", "The rest of the states lies in shells that aren't named, such as most elements' outer s, or in no orbital, as between the atoms. Most metals' empty p shells aren't projected on, so their neighbours' counts and shares take in part of that weight.", "The d shell of La is wide enough to take in part of the neighbours' states, so its weight in the filled states and at the Fermi level can be too high.", "The f shell of La is empty in the free atom, so its count is mixed in from other states, and its weight in the filled states and at the Fermi level depends much on the projection.", "These states are calculated without spin–orbit coupling, which would split Bi 6p, Sb 5p and Te 5p."], "structure": {"cell": {"a": 7.965, "b": 4.617, "c": 8.007, "beta": 109.53}, "sites": [["La", "2m", 0.2438, 0, 0.7448], ["La", "2n", 0.246, 0.5, 0.2519], ["Bi", "1a", 0, 0, 0], ["Sb", "1f", 0, 0.5, 0.5], ["Te", "1e", 0.5, 0.5, 0], ["Te", "1g", 0.5, 0, 0.5]], "relaxed_in": "r²SCAN+rVV10", "starting_structure": "a calculated one from the Alexandria database"}, "values": {"filled_shells": {"La 5d": {"electrons_per_atom": 2.1, "centre_eV": null, "lower_mark_eV": null, "upper_mark_eV": -0.4}, "La 4f": {"electrons_per_atom": 0.2, "centre_eV": -1.96, "lower_mark_eV": -4.1, "upper_mark_eV": -0.2}, "Bi 6s": {"electrons_per_atom": 1.5, "centre_eV": -10.89, "lower_mark_eV": -11.0, "upper_mark_eV": -10.8}, "Bi 6p": {"electrons_per_atom": 3.7, "centre_eV": -2.33, "lower_mark_eV": -3.3, "upper_mark_eV": -1.8}, "Sb 5s": {"electrons_per_atom": 1.5, "centre_eV": -9.31, "lower_mark_eV": -9.4, "upper_mark_eV": -9.1}, "Sb 5p": {"electrons_per_atom": 3.7, "centre_eV": -2.46, "lower_mark_eV": -3.3, "upper_mark_eV": -1.9}, "Te 5s": {"electrons_per_atom": 1.6, "centre_eV": -12.12, "lower_mark_eV": -12.2, "upper_mark_eV": -11.9}, "Te 5p": {"electrons_per_atom": 4.4, "centre_eV": -3.9, "lower_mark_eV": -4.5, "upper_mark_eV": -2.8}}, "states_at_the_fermi_level_per_eV_per_atom": 0.46, "mean_states_per_eV_per_atom_in_ranges_from_the_fermi_level": {"−1.5 to 0 eV": 0.17, "−0.3 to 0 eV": 0.41, "0 to 0.3 eV": 0.49, "0 to 1.5 eV": 2.08}, "shares_at_the_fermi_level_percent": {"La 5d": 72, "La 4f": 14, "Te 5p": 3, "Bi 6p": 3, "Sb 5p": 2, "the rest": 5}, "states_at_the_fermi_level_per_eV_per_atom_of_its_element": {"La 5d": 0.66, "La 4f": 0.13, "Bi 6s": 0.002, "Bi 6p": 0.094, "Sb 5s": 0.002, "Sb 5p": 0.078, "Te 5s": 0.004, "Te 5p": 0.062}}, "ground_state": {"method": "r²SCAN+rVV10", "program": "our DFT code", "energy_above_hull_meV_per_atom": 2, "magnetic_order": "none"}, "notes_on_the_results": {"notes": ["Part of La 5d lies far down, among the s bands, which pull its lower mark down to −7.9 eV, and can pull its centre too, which comes out at −2.82 eV, so neither is given as a value.", "Within 1.5 eV of the Fermi level the density of states, per eV and atom and averaged over about 0.1 eV, is highest (12.02) at the upper end of that range. Within 1.5 eV of the Fermi level it is lowest (0.002) at −1.25 eV."]}, "run_times": {"this_property": ["Our DFT code, r²SCAN+rVV10 single point with density of states (8 atoms, 200 k-points, 1,134-point k-mesh for the density of states): 64 s on 16 vCPUs (AMD EPYC)."]}}